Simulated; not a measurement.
{"material": "amorphous SiO₂/largely crystalline HfO₂ with an oxide layer of Sr, at 10.9×10¹⁴ cations/cm²", "family": "thinner and thicker dipole layers between amorphous silica and largely crystalline hafnia", "design": {"dopant": "Sr", "codopant": null, "share": 50, "cations": 12}, "added_cations_1e14_per_cm2": {"Sr": 10.88}, "method": "Learned potentials made this structure. NEP89 quenched the two films, and PET-MAD relaxed them, and then, with every mass set to 25 u, melted the middle of the stack at 5000 K, held it at 3200 K for 4.5 ps, cooled it to 1400 K in 9 ps and then to 100 K, and relaxed it. r²SCAN at 500 eV (PAW, Γ point, dipole correction) then relaxed it for up to 12 steps, towards 0.12 eV/Å. Atoms tagged 0 stayed where the potentials put them, and those tagged 2 moved as one body. The undoped stacks' and crystalline oxides' values were calculated beforehand in the DFT code, with the same PAW files. A threshold shift is the vacuum step of a blank, which is the same stack with a layer of HfO₂, less this stack's. The blank's layer has as many cations as this one. What HSE06 adds to the blank is taken from a blank with eight. No cell was tested for whether bonds still join the silica to the hafnia.", "check_against_measurements": "At this dose the method failed its check. With La, Al and Y, mean shifts from the blank were 0.37 V off, where predicting no shift gives 0.29, though the three came out in the measured order. From the stack with no layer, which wasn't the check's zero, they were 0.20 V off. The measured values were interpolated or scaled from other doses, and the other elements and quantities are unchecked at this one. Measured with Sr alone, in other stacks: the most negative of five caps of unknown dose (Kirsch et al., Applied Physics Letters, 2008), whose shifts were 0.25 to 0.6 V in size (Sivasubramani et al., VLSI Symposium 2007).", "limits": "There is no silicon channel, gate metal or fixed charge, and the layer was put at the interface by hand. The potentials have no explicit long-range electrostatics. PET-MAD's energies favour large dipoles more than r²SCAN's do, so it probably exaggerates differences between layers. The slab's free faces can set its gap. The melt's height is fixed by an assumed volume for each oxide, which the added thickness mostly repeats.", "note": "This is one small glass. Its step scatters from glass to glass by 0.6 to 1.2 V, depending on the layer, so only the mean of many is a prediction. A state's shares are as the DFT code divides it among the atoms, and another division would give other shares.", "zero_of_the_shifts": "The blank only adds HfO₂ to HfO₂, which should shift nothing, yet its vacuum step lies 0.41 ± 0.05 V from that of the stack with no layer, for an unknown cause. So the zero of these shifts is unsure by about that much, and those from the blank were mostly more negative than the measured ones.", "threshold_shift_of_all_cells_V": {"mean": -1.608, "standard_error": 0.092, "cells": 128, "mean_from_the_stack_with_no_layer": -1.198}, "r2SCAN": {"vacuum_step_hafnia_less_silica_eV": 0.544, "slab_gap_eV": 3.265, "highest_filled_state_shares": {"O": 0.95, "Si": 0.0, "Hf": 0.05, "Sr": 0.0}, "lowest_empty_state_shares": {"O": 0.68, "Si": 0.23, "Hf": 0.02, "Sr": 0.08}, "threshold_shift_V": -2.417, "largest_force_left_eV_per_angstrom": 0.119, "dopants": {"Sr": {"effective_coordination_number": 5.39, "oxygen_bond_angstrom": 2.539, "share_of_its_oxygens_on_Si": 0.49, "share_of_its_oxygens_on_Hf": 0.71}}, "Si_O_Si_bridges": 39, "oxygens_on_one_Si": 18, "O_O_bonds": 0}, "structure_from_the_learned_potentials": {"cell_angstrom": [10.5, 10.5, 30.0], "elements": "O O O O Si O O Si O Si O Si O O O O O Si Si O O Si Si Si O Si O O O Si O O O Si Si O O O Si O Si O O Si O Si O O Si O O O O O Si O O O O O O Si O Si Si O O O Si O O Si O O Hf O O O O O Hf O Hf Hf O O O Hf Hf O Hf Hf O O Hf Hf O O O O O O O O O Hf O O Hf Hf O O O O O O O Hf O O O Hf Hf Hf O Hf Hf O O O Hf O O O Hf O O O Hf O Hf O Hf O Sr Sr O O O Sr Sr Sr Sr O O O O Sr Sr Sr O Sr Sr O Sr O O O", "tags": "111010101100111010101010011111110101000001110000000000011001110011110001112212122212112122222111111122121221212212112121112111222212211221112122111111111111111111111111", "positions_angstrom": [[10.284, 6.631, 15.1], [7.747, 8.195, 9.668], [0.644, 0.561, 12.137], [5.884, 2.443, 5.432], [0.349, 0.413, 13.841], [0.564, 1.267, 5.347], [8.585, 4.983, 11.571], [8.22, 1.629, 8.233], [8.886, 5.968, 9.151], [2.096, 5.648, 10.22], [4.979, 0.571, 7.198], [3.121, 4.092, 7.615], [7.123, 1.49, 12.312], [0.998, 9.531, 9.778], [2.903, 5.704, 11.577], [8.508, 2.124, 5.193], [9.664, 7.414, 11.232], [9.2, 8.319, 5.81], [1.847, 8.5, 8.89], [8.0, 7.351, 5.204], [5.828, 0.389, 10.043], [5.835, 0.018, 8.451], [8.56, 8.637, 11.026], [1.862, 1.843, 8.71], [3.276, 1.653, 5.564], [4.604, 7.969, 8.831], [7.932, 2.056, 9.81], [3.045, 4.854, 9.081], [0.533, 5.084, 10.506], [4.892, 6.987, 15.16], [5.292, 4.921, 12.829], [1.718, 7.061, 9.568], [7.012, 6.582, 7.481], [9.555, 5.864, 10.65], [3.934, 6.487, 6.102], [3.373, 9.0, 9.171], [9.583, 1.3, 7.429], [5.411, 6.386, 5.408], [4.66, 1.943, 6.382], [0.157, 7.94, 5.16], [6.974, 6.236, 5.879], [9.226, 10.103, 10.681], [3.145, 1.796, 9.695], [0.033, 5.072, 14.847], [1.915, 0.639, 7.618], [9.534, 1.0, 5.826], [1.792, 3.168, 7.747], [2.84, 7.321, 5.243], [8.152, 7.243, 8.441], [7.395, 0.229, 8.044], [2.162, 9.77, 5.357], [4.149, 7.168, 7.544], [7.429, 4.682, 5.561], [3.195, 5.057, 6.327], [1.643, 8.293, 5.74], [5.367, 2.708, 10.758], [5.05, 7.178, 10.116], [9.048, 9.944, 5.559], [7.467, 2.858, 7.474], [7.542, 8.723, 12.249], [9.069, 4.346, 14.467], [6.664, 1.629, 10.808], [4.41, 3.12, 7.472], [1.981, 0.748, 5.973], [3.85, 2.059, 11.144], [0.571, 1.574, 9.751], [5.736, 8.946, 8.28], [4.104, 0.742, 12.09], [7.337, 3.072, 5.866], [9.196, 7.953, 7.413], [1.437, 8.235, 7.337], [0.247, 0.172, 10.613], [0.735, 2.898, 18.773], [0.503, 8.604, 21.072], [2.277, 0.515, 24.412], [0.525, 6.914, 24.836], [4.616, 7.915, 16.526], [2.281, 9.762, 22.827], [5.948, 9.114, 18.626], [5.778, 9.769, 22.824], [9.276, 0.516, 24.41], [5.778, 7.242, 23.025], [0.395, 6.701, 19.97], [5.777, 0.519, 24.408], [7.684, 1.947, 15.683], [7.454, 3.182, 20.958], [5.777, 1.992, 23.018], [3.385, 4.731, 13.349], [7.528, 8.356, 23.308], [7.528, 4.473, 24.781], [5.777, 5.768, 24.413], [0.529, 3.101, 23.31], [4.029, 4.473, 24.784], [4.445, 0.312, 20.428], [6.438, 7.548, 17.401], [3.576, 1.321, 14.018], [9.618, 1.236, 20.188], [3.412, 3.754, 18.487], [0.491, 3.367, 21.244], [2.051, 9.887, 18.686], [0.527, 4.471, 24.781], [9.278, 7.237, 23.015], [1.93, 1.262, 20.404], [7.53, 6.916, 24.835], [7.568, 8.324, 21.141], [7.528, 3.106, 23.307], [2.277, 7.234, 23.022], [8.678, 3.03, 18.036], [4.026, 8.354, 23.311], [9.446, 3.386, 19.942], [7.528, 9.724, 24.783], [0.526, 9.721, 24.778], [1.88, 0.367, 14.443], [2.278, 1.984, 23.02], [1.872, 5.466, 19.982], [4.003, 8.414, 21.149], [4.025, 6.914, 24.84], [5.766, 1.987, 20.512], [9.279, 1.987, 23.02], [1.203, 4.724, 13.741], [4.146, 3.048, 21.146], [0.562, 0.88, 18.78], [4.027, 3.105, 23.309], [2.328, 3.464, 20.152], [5.78, 1.916, 18.593], [2.566, 9.941, 20.665], [2.277, 5.765, 24.413], [5.777, 4.52, 22.826], [4.027, 1.664, 24.836], [4.029, 9.723, 24.785], [9.023, 9.884, 20.715], [7.526, 1.666, 24.833], [9.275, 9.765, 22.825], [7.143, 0.332, 20.566], [5.77, 9.263, 20.618], [9.278, 4.514, 22.823], [0.527, 1.663, 24.839], [9.344, 5.44, 19.974], [9.516, 2.654, 16.174], [6.411, 6.068, 18.67], [9.277, 5.767, 24.407], [7.799, 8.532, 16.316], [0.528, 8.351, 23.307], [2.28, 4.513, 22.828], [6.811, 3.432, 13.943], [7.098, 5.725, 20.926], [6.161, 6.07, 15.776], [3.572, 6.08, 14.906], [4.869, 0.42, 15.081], [10.44, 3.259, 12.269], [7.693, 0.612, 17.879], [6.053, 5.118, 10.632], [7.411, 10.371, 14.31], [0.404, 4.205, 16.192], [10.289, 0.933, 16.92], [0.614, 7.093, 18.151], [9.879, 9.707, 14.212], [8.066, 6.966, 14.121], [5.043, 8.854, 11.888], [4.148, 10.31, 17.38], [5.476, 7.879, 13.967], [2.136, 5.408, 17.337], [5.621, 4.031, 17.509], [9.54, 9.597, 18.859], [10.287, 8.665, 16.537], [10.202, 1.847, 14.224], [2.94, 2.962, 12.116], [3.978, 3.157, 14.612]]}, "structure_after_r2SCAN": {"cell_angstrom": [10.5, 10.5, 30.0], "elements": "O O O O Si O O Si O Si O Si O O O O O Si Si O O Si Si Si O Si O O O Si O O O Si Si O O O Si O Si O O Si O Si O O Si O O O O O Si O O O O O O Si O Si Si O O O Si O O Si O O Hf O O O O O Hf O Hf Hf O O O Hf Hf O Hf Hf O O Hf Hf O O O O O O O O O Hf O O Hf Hf O O O O O O O Hf O O O Hf Hf Hf O Hf Hf O O O Hf O O O Hf O O O Hf O Hf O Hf O Sr Sr O O O Sr Sr Sr Sr O O O O Sr Sr Sr O Sr Sr O Sr O O O", "tags": "111010101100111010101010011111110101000001110000000000011001110011110001112212122212112122222111111122121221212212112121112111222212211221112122111111111111111111111111", "positions_angstrom": [[10.408, 6.523, 14.843], [7.783, 8.234, 9.64], [0.86, 0.463, 12.046], [5.884, 2.443, 5.432], [0.567, 0.278, 13.731], [0.564, 1.267, 5.347], [8.634, 5.018, 11.565], [8.22, 1.629, 8.233], [8.89, 5.966, 9.14], [2.138, 5.657, 10.214], [4.979, 0.571, 7.198], [3.121, 4.092, 7.615], [7.155, 1.497, 12.286], [0.99, 9.522, 9.682], [2.969, 5.758, 11.547], [8.508, 2.124, 5.193], [9.71, 7.432, 11.178], [9.2, 8.319, 5.81], [1.885, 8.486, 8.873], [8.0, 7.351, 5.204], [5.876, 0.352, 10.044], [5.835, 0.018, 8.451], [8.612, 8.66, 10.992], [1.862, 1.843, 8.71], [3.276, 1.653, 5.564], [4.641, 7.965, 8.826], [7.962, 2.058, 9.804], [3.065, 4.851, 9.07], [0.571, 5.089, 10.475], [5.105, 6.775, 15.063], [5.383, 4.805, 12.702], [1.742, 7.053, 9.542], [7.012, 6.582, 7.481], [9.602, 5.872, 10.625], [3.934, 6.487, 6.102], [3.402, 8.988, 9.176], [9.583, 1.3, 7.429], [5.411, 6.386, 5.408], [4.66, 1.943, 6.382], [0.157, 7.94, 5.16], [6.974, 6.236, 5.879], [9.279, 10.132, 10.694], [3.19, 1.735, 9.617], [0.185, 4.967, 14.692], [1.915, 0.639, 7.618], [9.534, 1.0, 5.826], [1.792, 3.168, 7.747], [2.84, 7.321, 5.243], [8.152, 7.243, 8.441], [7.395, 0.229, 8.044], [2.162, 9.77, 5.357], [4.149, 7.168, 7.544], [7.429, 4.682, 5.561], [3.195, 5.057, 6.327], [1.643, 8.293, 5.74], [5.399, 2.685, 10.668], [5.124, 7.168, 10.089], [9.048, 9.944, 5.559], [7.467, 2.858, 7.474], [7.593, 8.733, 12.204], [9.257, 4.193, 14.308], [6.687, 1.616, 10.788], [4.41, 3.12, 7.472], [1.981, 0.748, 5.973], [3.886, 2.046, 11.058], [0.583, 1.587, 9.743], [5.747, 8.947, 8.238], [4.148, 0.731, 11.996], [7.337, 3.072, 5.866], [9.196, 7.953, 7.413], [1.437, 8.235, 7.337], [0.31, 0.152, 10.57], [1.261, 2.67, 18.484], [1.14, 8.359, 20.78], [2.888, 0.255, 24.14], [1.136, 6.654, 24.564], [4.954, 7.717, 16.421], [2.892, 9.502, 22.555], [6.471, 8.922, 18.389], [6.389, 9.509, 22.552], [9.888, 0.257, 24.138], [6.389, 6.982, 22.753], [1.009, 6.463, 19.648], [6.388, 0.259, 24.136], [7.906, 1.9, 15.606], [8.051, 2.931, 20.722], [6.388, 1.732, 22.746], [3.486, 4.651, 13.242], [8.14, 8.096, 23.036], [8.139, 4.214, 24.509], [6.388, 5.509, 24.141], [1.14, 2.842, 23.038], [4.64, 4.213, 24.512], [5.01, 0.054, 20.232], [6.819, 7.341, 17.177], [3.75, 1.192, 13.952], [10.164, 0.98, 19.888], [3.972, 3.354, 18.206], [1.096, 3.084, 20.973], [2.584, 9.668, 18.406], [1.139, 4.212, 24.509], [9.889, 6.977, 22.743], [2.502, 1.01, 20.113], [8.142, 6.656, 24.563], [8.165, 8.072, 20.869], [8.14, 2.846, 23.035], [2.889, 6.975, 22.75], [9.059, 2.893, 17.9], [4.638, 8.094, 23.04], [10.007, 3.159, 19.744], [8.139, 9.464, 24.511], [1.137, 9.461, 24.506], [2.08, 0.187, 14.353], [2.889, 1.725, 22.748], [2.453, 5.187, 19.659], [4.574, 8.152, 20.869], [4.637, 6.655, 24.568], [6.353, 1.697, 20.321], [9.89, 1.728, 22.748], [1.343, 4.616, 13.586], [4.75, 2.808, 20.882], [1.1, 0.66, 18.498], [4.638, 2.845, 23.037], [2.927, 3.182, 19.901], [6.318, 1.607, 18.408], [3.11, 9.674, 20.408], [2.888, 5.505, 24.141], [6.388, 4.26, 22.554], [4.638, 1.405, 24.564], [4.64, 9.463, 24.513], [9.61, 9.614, 20.461], [8.138, 1.406, 24.561], [9.886, 9.505, 22.553], [7.729, 0.065, 20.324], [6.34, 8.998, 20.385], [9.89, 4.254, 22.552], [1.139, 1.403, 24.567], [9.962, 5.21, 19.752], [9.788, 2.53, 16.034], [6.983, 5.888, 18.458], [9.888, 5.508, 24.135], [8.116, 8.352, 16.057], [1.14, 8.091, 23.035], [2.891, 4.254, 22.556], [6.906, 3.425, 13.94], [7.714, 5.508, 20.695], [6.4, 5.817, 15.574], [3.742, 5.916, 14.854], [5.127, 0.274, 14.858], [10.53, 3.174, 12.176], [8.23, 0.322, 17.733], [6.162, 5.095, 10.574], [7.697, 10.342, 14.206], [0.595, 4.124, 16.03], [10.572, 0.782, 16.733], [1.163, 6.798, 17.819], [10.09, 9.566, 14.027], [8.226, 6.86, 13.892], [5.081, 8.799, 11.934], [4.688, 10.271, 17.294], [5.626, 7.64, 13.828], [2.594, 4.966, 17.078], [6.307, 3.759, 17.437], [10.097, 9.286, 18.613], [10.703, 8.416, 16.295], [10.414, 1.711, 14.094], [2.949, 2.991, 11.936], [4.069, 3.048, 14.467]]}, "run_times": ["melt and quench of 2 cells with the learned potential PET-MAD, 64 runs (168 atoms): 3,206 to 5,577 s each on 4 vCPUs (AMD EPYC, Intel Xeon).", "r²SCAN relaxation, 128 runs (168 atoms): 98 to 1,326 s each on 16 vCPUs (AMD EPYC, Intel Xeon).", "HSE06 single point, 4 runs (168 atoms): 426 to 1,154 s each on 16 vCPUs (AMD EPYC, Intel Xeon)."]}